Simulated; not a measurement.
{"formula": "KTl2UBr6", "space_group": "R3", "property": "refractive index and optical absorption", "method": {"name": "r²SCAN+U by independent particles, moved to HSE06's gap, without excitons, local fields, phonons or spin–orbit coupling", "program": "dft", "known_error": "We have no test on magnets, and in our tests on 54 other crystals with direct gaps over 1.2 eV, it missed the refractive index measured below the gap by 3% on average."}, "notes": ["In a magnet one shift for all transitions is crude, and those within an ion's own shell, which colour many such crystals, are missing. With Tl and uranium, spin–orbit coupling could lower the edge by anything from almost nothing to about 1.2 eV, and no value from this spectrum is corrected for that. If p, d or f levels of Tl and uranium form a band edge, spin–orbit coupling mixes them, which can brighten a weak or forbidden transition, though not one that parity forbids. r²SCAN+U misplaces the f levels of uranium, so the transitions from or to them are unreliable.", "Spin–orbit coupling, which is left out, splits a partly filled f shell, and may change the gap and this spectrum markedly.", "The onsets share the error of HSE06's gap. We have no test on such magnets, and in our tests on four magnetic dioxides of actinides HSE06 missed the measured gap by 0.3 eV on average.", "Coordinates of k are in the reciprocal axes of the conventional cell.", "The remaining notes are on the crystal's structure and ground state.", "The ground state's moments on uranium are the spins alone, without the orbital moments that spin–orbit coupling brings. The real moments on uranium, and their order, may be quite different, or they may vanish.", "In our tests on UO₂, CeO₂ and CeF₃, the gap in r²SCAN+U was about 1 to 3 eV too narrow (against the measured gaps in Chen and Kaltsoyannis, J. Phys. Chem. C 126, 11426, 2022; Lukens et al., Chemical Science, 2023; and Itoh et al., Journal of Luminescence, 2009).", "With spin–orbit coupling a gap in r²SCAN+U is usually too narrow, so it needn't be nearer the real one than the gap without.", "r²SCAN+U can choose the wrong magnetic order, or give one to a crystal that really has none."], "caution": "The crystal's structure or ground state is in some doubt; see the notes after the results.", "values": {"refractive_index_at_long_wavelengths": 1.85, "electronic_permittivity": 3.42, "refractive_index_at_589_nm": 1.91, "refractive_index_at_589_nm_by_polarisation": {"across c": 1.92, "along c": 1.89}, "birefringence_at_long_wavelengths": 0.022, "birefringence_at_589_nm": 0.024, "abbe_number": 16, "onset_of_direct_absorption_at_1_per_μm_eV": 3.08, "onset_above_band_gap_eV": 0.04, "onset_of_direct_absorption_at_10_per_μm_eV": 3.5, "direct_absorption_at_589_nm_per_μm": 0, "efficiency_of_an_ideal_solar_cell_0.5_μm_thick_by_direct_absorption_percent": 3.5}, "structure": {"cell": {"a": 8.217, "c": 20.606}, "sites": [["K", "3a", 0, 0, 0], ["Tl", "3a", 0, 0, 0.2087], ["Tl", "3a", 0, 0, 0.7178], ["U", "3a", 0, 0, 0.508], ["Br", "9b", 0.0192, 0.7329, 0.5981], ["Br", "9b", 0.0613, 0.3385, 0.101]], "relaxed_in": "r²SCAN+U (U = 1 eV on uranium)", "starting_structure": "a calculated one from the Alexandria database"}, "ground_state": {"method": "r²SCAN+U", "program": "dft", "energy_above_hull_meV_per_atom": 35, "magnetic_order": "ferromagnetic", "kind_of_order_is_decided_in_this_method": false}, "notes_on_the_results": {"notes": ["Every transition is moved up by 0.59 eV, which makes the least direct gap 3.07 eV, as in HSE06. The band gap in HSE06 is 3.04 eV, and without phonons nothing is absorbed between the two.", "The transition across r²SCAN+U's least direct gap, at the zone-boundary point k = (0.5, 0, 0.5), is weak: its Kane energy 2|p|²/m is 0.17 eV, as a mean over polarisations (0.13 across c and 0.26 along c). That is summed over the 3 transitions within about 0.03 eV of the lowest. The first transition at that point whose mean Kane energy is 1 eV or more lies 2.60 eV higher.", "The polarisations' onsets lie close together: their spread, from where one reaches 1 per μm to where all do, is 0.02 eV.", "Up to 10 eV, the mean ε₂, smoothed by 0.1 eV, has peaks of 0.92 at 3.5 eV, 6.7 at 6.3 eV and 4.3 at 9.2 eV.", "Sunlight (AM1.5G) offers 1.6 mA/cm² above the band gap of 3.04 eV, of which a film 500 nm thick on a mirror, with no reflection at its front, absorbs 1.4. With only the radiative loss of a perfect absorber with that gap, a film's efficiency would be 3.5%.", "The remaining notes are on the crystal's structure and ground state.", "The magnetic order is undecided, since the lowest states are too close to rank with confidence. The spins lie 8.2 Å or more apart and hardly couple, so they would be paramagnetic at all but the lowest temperatures.", "The gap depends on the order: in r²SCAN+U and on the same k-points, another state, with opposed spins and no net moment, has a gap that is 0.08 eV wider."]}, "run_times": {"this_property": ["HSE06 single point with band energies, 2 runs (10 atoms, 16 k-points, bands at 2 k-points, spin-polarised): 3.0 to 3.1 min each on 16 vCPUs (Intel Xeon).", "PBEsol+U single point, 2 runs (10 atoms, 9 k-points, spin-polarised): 15 to 60 s each on 4 vCPUs (Intel Xeon).", "PBEsol+U search for the lowest filling of the orbitals (10 atoms, 9 k-points, spin-polarised, light settings): 1.8 min on 4 vCPUs (Intel Xeon).", "r²SCAN+U single point with independent-particle optics, 2 runs (10 atoms, 128 k-points, spin-polarised): 92 s (1 k-point for the optics, 35 empty bands) and 6.1 min (80 empty bands, k·p interpolation between the k-points) on 16 vCPUs (Intel Xeon).", "Together these used 3.8 vCPU-hours."]}}